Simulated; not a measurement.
{"step": "SiOC(CH3)(CHC(CH3)(O))* → acac* + Si*", "abbreviations": {"acac": "acetylacetonate, C5H7O2"}, "face": "ScSi(010)", "about": "Part of a network of reactions for the thermal atomic layer deposition of ScSi on itself. The slab was cut from the crystal at rev-vdW-DF2's lattice (a = 3.975, b = 9.870, c = 3.658 Å), and is 7.6 Å thick, with its lowest 50% of atoms held and Sc and Si outermost. In rev-vdW-DF2 it had the lowest surface energy of 26 endings of 9 low-index faces that aren't polar, each in its smallest cell, at chemical potentials midway between those of the film's equilibria with its two neighbouring solids. In rev-vdW-DF2's tests of this slab with Cl, CO and an adatom, a finer k-mesh than the energies' moved an energy of adsorption by up to 0.01 eV (0.6%), a wider cell (where the site was the same) by 0.007 eV (0.3%), and more held layers by 0.02 eV (1.1%), where the percentages are of those energies' mean size. Its low work function can bring the program's warning of density in the vacuum, but 7.5 Å more vacuum moved the energies of HN(CH₃)₂, CH₃ and Br by at most 0.001 eV (0.1% of their binding).", "method": "Plane-wave PAW DFT in our DFT code. rev-vdW-DF2 made the structures and vibrations, from starts that learned potentials proposed, and r²SCAN+rVV10, optB88-vdW and RPBE are single points on those structures. optB88-vdW is close kin to rev-vdW-DF2, so their agreement shows little, and RPBE has no dispersion, so it binds large fragments too weakly. A star marks what is adsorbed. Each fragment is alone in its cell on a clean face, where a film that grows is crowded and rough. Energies are electronic, with no zero-point energy unless they say so. The slab is Sc32Si32, with its lowest 32 atoms held, in a cell of 1.16 nm² by 25 Å, with a dipole correction. Its k-mesh is 2×2 shifted for structures and 3×3 for energies, which are extrapolated from a Gaussian smearing of 0.2 eV. Each energy had a search for lower electronic states. rev-vdW-DF2's also tested for a magnet, and the other methods have spin only where it found one. Wavenumbers are with the slab held still, so by the reduced mass the stretch of a bond to one of its atoms is too low, by up to about half where that atom is much the lighter. Reactants and products are each at their lowest found, and apart, from runs that aren't among those timed here. Atoms count as bonded within 1.22 times the sum of their covalent radii plus 0.1 Å, and hollows of different stacking aren't told apart.", "search": "The learned potential PET-MAD began 18 scans and 40 guesses with the bonds half made, and refined the lowest, which it also tried at 24 other places. Another learned potential climbed from 32 copies of the lowest tops. DFT tried 3 of the lowest paths, and a lower one may exist. Moves between sites and conformers are taken to be faster than the step. One calculator jumped between all these structures, which is the likely cause of any warning on its trajectory's energy.", "known_errors": ["Against 15 barriers of small molecules on Ru, Rh, Ir and NiAl, derived from measurements (three are those of functionals that match molecular beams, one of them RPBE), the mean absolute error was 0.41 eV (46% of the mean size) in rev-vdW-DF2, 0.50 (55%) in r²SCAN+rVV10, 0.35 (39%) in optB88-vdW and 0.16 (18%) in RPBE. On average rev-vdW-DF2 put the 7 from the gas 0.56 eV (77%) too low, the 5 splittings on the surface 0.29 eV (31%) too low and the 3 recombinations 0.28 eV (22%) too high. In rev-vdW-DF2, 29 differences between them of over 0.2 eV (0.87 on average) were 58% off, and 86% had the right sign. So rev-vdW-DF2 missed our pass mark (0.2 eV and 25%, with differences under 50% off and 85% right in sign). RPBE met it. Trends between faces are barely tested. No measured case had a halogen, a precursor or a large ligand, or was on Mo or a silicide.", "A random 162 steps were searched again on PET-MAD alone, about three times as hard and from another seed. In rev-vdW-DF2 its top was over 0.1 eV lower (about 14% of a typical barrier) in 24, and that much higher in 11. Only 10 of the lower ones were converged saddles that lead to the products, and those were at most 0.5 eV lower.", "As a test of the program alone, VASP made r²SCAN+rVV10 single points on the same structures for 1099 steps of smaller fragments without spin. Its barriers differed from our DFT code's by a mean 0.004 eV (0.6% of their mean size), and by at most 0.03."], "outcome": "The top is a saddle that was converged on DFT's forces, with a negative curvature along its mode. DFT relaxations from its two sides gave the structures before and after it. Those could stop at 0.05 eV/Å, so either may be a shelf and no true minimum.", "top_above_the_reactants_eV": {"rev-vdW-DF2": 0.18, "r²SCAN+rVV10": 0.22, "optB88-vdW": 0.19, "RPBE": 0.12, "range": "0.10 eV, 56% of their mean size (0.04 eV without RPBE)"}, "reaction_energy_eV": {"rev-vdW-DF2": -0.85, "r²SCAN+rVV10": -1.03, "optB88-vdW": -0.88, "RPBE": -1.12, "range": "0.27 eV, 28% of their mean size (0.18 eV without RPBE)", "signs": "agree"}, "rates": {"about": "By transition-state theory, at kT/h over the highest in free energy of the top and the two sides, with no tunnelling, diffusion or count of equivalent paths. Where two fragments meet, a constant is per site, and is to be multiplied by both coverages. The adsorbate's atoms vibrate harmonically on a rigid slab, with imaginary modes and those under 50 cm⁻¹ raised to that, which understates the entropy of what is loosely bound.", "°C": [200, 300, 400], "forward": {"rev-vdW-DF2_zero_point_change_to_the_top_eV": -0.02, "rev-vdW-DF2_prefactor_over_the_top_at_300_°C_per_s": "8.1e+12", "log10_rate_constant_per_s": {"rev-vdW-DF2": [11.1, 11.5, 11.7], "r²SCAN+rVV10": [10.8, 11.2, 11.4], "optB88-vdW": [11.0, 11.4, 11.6], "RPBE": [11.8, 12.0, 12.2], "range": [1.0, 0.8, 0.8], "range_without_RPBE": [0.3, 0.3, 0.3]}}, "backward": {"rev-vdW-DF2_zero_point_change_to_the_top_eV": -0.01, "rev-vdW-DF2_prefactor_over_the_top_at_300_°C_per_s": "2.9e+12", "log10_rate_constant_per_s": {"rev-vdW-DF2": [1.5, 3.5, 4.8], "r²SCAN+rVV10": [-0.8, 1.6, 3.2], "optB88-vdW": [1.2, 3.2, 4.5], "RPBE": [-0.7, 1.6, 3.2], "range": [2.3, 1.9, 1.6], "range_without_RPBE": [2.3, 1.9, 1.6]}}}, "in_rev-vdW-DF2": {"apart": {"SiOC(CH3)(CHC(CH3)(O))*": "O to 1 Sc (×2); C to 1 Sc; C to 2 Sc; Si to 3 Sc and 1 Si", "acac*": "O to 1 Sc (×2); C to 1 Sc (×2)", "Si*": "Si to 4 Sc and 1 Si"}, "along_the_path": {"before": {"eV_against_the_top_on_the_structures_mesh": -0.19, "parting_O14–Si15_Å": 1.83, "bonded": "O to 1 Sc (×2); C to 1 Sc; C to 2 Sc; Si to 3 Sc and 1 Si"}, "top": {"eV_against_the_top_on_the_structures_mesh": 0.0, "parting_O14–Si15_Å": 2.32, "bonded": "O to 1 Sc (×2); C to 1 Sc (×2); Si to 3 Sc and 1 Si"}, "after": {"eV_against_the_top_on_the_structures_mesh": -0.39, "parting_O14–Si15_Å": 3.43, "bonded": "O to 1 Sc (×2); C to 1 Sc; Si to 4 Sc and 1 Si"}}, "at_the_top": {"bonds_to_the_slab_Å": {"O6–Sc(s)": [2.01], "C7–Sc(s)": [2.56], "C9–Sc(s)": [2.67], "O14–Sc(s)": [2.11], "Si15–Si(s)": [2.32], "Si15–Sc(s)": [2.73, 2.89, 3.1]}, "own_bonds_Å": {"C1–C5": 1.5, "C5–O6": 1.31, "C5–C7": 1.4, "C7–C9": 1.45, "C9–C10": 1.52, "C9–O14": 1.35}, "bader_charge_e": -1.8, "bader_charges_e": {"C1": 0.01, "C5": 0.65, "O6": -1.21, "C7": -0.2, "C9": 0.46, "C10": -0.02, "O14": -1.17, "Si15": -0.38}, "work_function_eV": {"clean": 2.93, "with_it": 3.46}, "d_band_centre_of_the_bonded_atoms_when_clean_eV": 1.38, "largest_move_of_a_slab_atom_Å": 0.26, "wavenumbers_cm-1": "179i 83 99 119 127 143 168 197 209 223 240 296 301 317 385 399 446 503 563 590 722 796 933 956 974 995 1000 1117 1200 1232 1308 1336 1340 1408 1412 1421 1428 1483 2846 2911 2916 2932 2969 3021 3032", "structure_Å": "C1 0.00 0.00 3.32; H2 0.60 0.88 3.60; H3 -0.40 -0.46 4.24; H4 -0.86 0.32 2.71; C5 0.80 -1.03 2.57; O6 0.13 -2.04 2.08; C7 2.20 -0.92 2.49; H8 2.66 -0.03 2.95; C9 3.12 -1.97 2.12; C10 2.79 -3.40 2.51; H11 1.79 -3.70 2.15; H12 3.59 -4.08 2.16; H13 2.77 -3.48 3.61; O14 4.45 -1.70 2.15; Si15 5.17 0.44 1.61; Sc(s) -0.38 -2.47 0.18; Sc(s) 2.16 0.16 0.16; Sc(s) 4.96 -2.32 0.20; Si(s) 4.78 0.23 -0.67; Sc(s) 4.54 2.82 0.11; Sc(s) 7.42 0.21 0.07"}}, "run_times": ["a search for a fragment's poses with the learned potential PET-MAD (79 atoms): 771 s on 16 vCPUs (AMD EPYC).", "a search for a step's saddles with the learned potential PET-MAD (79 atoms): 1,350 s on 16 vCPUs (Intel Xeon).", "rev-vdW-DF2 search for a saddle and its ends in our DFT code, with the learned potential PET-MAD choosing the steps (79 atoms): 616 s on 16 vCPUs (Intel Xeon).", "rev-vdW-DF2 relaxation of a slab in our DFT code (64 atoms): 66 s on 16 vCPUs (Intel Xeon).", "rev-vdW-DF2 single point on a slab in our DFT code, with a search for lower electronic states, 3 runs (64 to 79 atoms): 26 to 389 s each on 16 vCPUs (AMD EPYC, Intel Xeon).", "r²SCAN+rVV10 single point on a slab in our DFT code, with a search for lower electronic states, 2 runs (64 to 79 atoms): 99 to 206 s each on 16 vCPUs (AMD EPYC, Intel Xeon).", "optB88-vdW single point on a slab in our DFT code, with a search for lower electronic states, 2 runs (64 to 79 atoms): 34 to 57 s each on 16 vCPUs (AMD EPYC, Intel Xeon).", "RPBE single point on a slab in our DFT code, with a search for lower electronic states, 2 runs (64 to 79 atoms): 35 to 48 s each on 16 vCPUs (AMD EPYC, Intel Xeon).", "searches for saddles and their ends with a learned potential, and not DFT (79 atoms): 22 s on one shared H100.", "rev-vdW-DF2 force constants of an adsorbate by finite differences in our DFT code, 3 runs (79 atoms): 498 to 1,210 s each on 16 vCPUs (AMD EPYC, Intel Xeon)."]}